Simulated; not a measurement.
{"what": "The passage of one V atom through monolayer 1T-PtS₂ with no defect.", "series": ["Metals through monolayer 1T-PtS₂ with no defect (the metal changes)", "V through openings in monolayer 1T-PtS₂ (the opening changes)", "V through sheets with no defect (the sheet changes)"], "method": "Plane-wave PAW DFT in our DFT code, with a smooth cutoff about 570 eV, Gaussian smearing of 0.01 eV, a dipole correction and a search for lower electronic states at each minimum and top. Structures, and every value that names no other method, are from r²SCAN+rVV10 on Γ alone, at its own lattice constant. The values of HSE06+rVV10, rev-vdW-DF2, RPBE are single points at those structures, and not their own minima or saddles. HSE06's rVV10 has our DFT code's own fitted damping. RPBE has no dispersion. Each value under energies includes the change that r²SCAN+rVV10 gave on a Γ-centred 3×3 k-mesh. The periodic cell is neutral, with one guest, and the sheet free-standing, with no substrate, metal film or field. Energies are static, with no zero-point or thermal terms, and with collinear spin and no spin–orbit coupling.", "search": "The learned potential PET-MAD-S 1.6 proposed the structures: it dropped the atom on up to ten spots of each face (or of one, where they're alike) and put it at 16 random places in the sheet, all within 2.4 Å of the cell's middle, and relaxed 6 ways through, of which 1 had its minima relaxed in DFT. The minima and tops given here were then relaxed in r²SCAN+rVV10, with every atom free and the cell fixed, the tops by a climbing elastic band. The atom was also dropped on any of the usual sites that those lacked, and straight over the potential's best landing, in r²SCAN+rVV10 itself. The path is the lowest over all those hops, which may be joined through copies by symmetry. Hops that looked far lower than the highest weren't climbed. No search was made for a path on which one of the sheet's atoms goes on in the guest's place, so a lower route may exist.", "lab_check": "The barriers are unchecked, as we found no measured one for a metal's passage through a known opening. Against related measurements, mostly on supported sheets or bulk crystals, r²SCAN+rVV10 missed two of our marks. Taking a top under the free atom's energy plus 0.3 eV as passable, it gave 4 of 5 reported outcomes (3 of them inferred with DFT's help), but not the only one that was blocked, Au at bilayer silica. For K on graphene it gave a binding 46% (0.46 eV) stronger, and a height just over 7% lower, than those on graphite, against marks of 25% and 7%. It met our marks on 6 bond lengths in graphene's holes (1.2% off on average; 4 are EXAFS fits of N-doped carbon powders) and on adatoms' sites and magnetism (5 of 6 right, but not Co's site).", "known_errors": "The search can miss a lower path or minimum. A second one, with other random starts and twice the effort, moved 5 of 58 random cases' barriers by over 0.1 eV: one down by 0.4 eV (53%), and four up by 8 to 14%. Another learned potential led DFT to a barrier over 0.1 eV lower in 2 of 27 (by 4 to 5%), and to such a deeper minimum in 1 of 28 (by 7% of its binding). Cells about twice as large moved 10 barriers by 0.05 eV on average (1.5% of their mean, but 45% of the smallest), and their binding energies by up to 7%, though the cases that depend most on the k-mesh weren't among them. In 4 cases VASP, on the same structures, differed by up to 0.02 eV in the barrier (at most 8%) and up to 0.13 eV in the binding energy (29% of that one).", "definitions": "A minimum counts if the guest has pulled none of the sheet's atoms from its place, or else only where no other was found. A landing is the lowest such one that an atom dropped from that side relaxed into, which can lie within the sheet, or at which the proposed paths stopped at over 1.8 Å from the middle on that side, if the way from there has the same top. A barrier is the path's top over that landing, so it leaves out the energy to get away again afterwards. The binding energy is the free atom's and the empty sheet's, less that of the deepest minimum that counts, which needn't lie on the path. A height is over the sheet's middle plane, as that lies about the atom. The solid metal is bcc V.", "empty_sheet": {"cell": "Pt16S32", "unstrained_lattice_constant_A": 3.524, "faces_are_alike": true, "widest_straight_channel_radius_to_the_nuclei_A": 1.16, "cell_moment_muB": {"r²SCAN+rVV10": 0.0, "HSE06+rVV10": 0.0, "rev-vdW-DF2": 0.0, "RPBE": 0.0}, "highest_filled_and_lowest_empty_level_from_the_upper_vacuum_eV": {"r²SCAN+rVV10": [-6.82, -4.58], "HSE06+rVV10": [-7.11, -4.36]}}, "free_atom_moment_muB": {"r²SCAN+rVV10": 5.0, "HSE06+rVV10": 5.0, "rev-vdW-DF2": 5.0, "RPBE": 5.0}, "outcome": "In its deepest minimum the guest has taken the site of one Pt, which it has pushed 1.7 Å away. That minimum still counts, as that atom keeps at least half of its bonds.", "energies": {"barrier_from_above_eV": {"r²SCAN+rVV10": 1.93, "HSE06+rVV10": 2.13, "rev-vdW-DF2": 1.7, "RPBE": 1.88}, "binding_energy_eV": {"r²SCAN+rVV10": 4.72, "HSE06+rVV10": 4.13, "rev-vdW-DF2": 5.06, "RPBE": 4.44}, "top_over_the_free_atom_eV": {"r²SCAN+rVV10": -2.79, "HSE06+rVV10": -2.0, "rev-vdW-DF2": -3.36, "RPBE": -2.56}, "deepest_minimum_over_the_solid_metal_eV": {"r²SCAN+rVV10": 0.19}, "top_over_the_solid_metal_eV": {"r²SCAN+rVV10": 2.12}}, "agreement": {"barrier_from_above": "The 4 functionals span 0.43 eV (22% of r²SCAN+rVV10's value), and agree on the sign.", "binding_energy": "The 4 functionals span 0.93 eV (20% of r²SCAN+rVV10's value), and agree on the sign.", "top_over_the_free_atom": "The 4 functionals span 1.36 eV (49% of r²SCAN+rVV10's value), and agree on the sign."}, "rates": {"about": "log₁₀ of the passages a second of an atom at the upper landing, by Arrhenius's law with an assumed, and not calculated, attempt frequency of 10¹³ per second. It leaves out getting away on the far side, and the atom's leaving by easier ways.", "at_100_C": {"r²SCAN+rVV10": -13.1, "HSE06+rVV10": -15.8, "rev-vdW-DF2": -10.0, "RPBE": -12.4, "spread_in_decades": 5.8}, "at_400_C": {"r²SCAN+rVV10": -1.4, "HSE06+rVV10": -2.9, "rev-vdW-DF2": 0.3, "RPBE": -1.1, "spread_in_decades": 3.2}}, "landing_from_above": {"height_A": 0.62, "nearest_neighbours_A": {"S": [2.27, 2.27, 2.35, 2.5], "Pt": [2.43]}, "guest_hirshfeld_moment_muB": 1.51, "guest_bader_charge_e": 1.53, "sheet_bonds_opened": ["Pt–S from 2.39 to 3.34 Å", "Pt–S from 2.39 to 4.01 Å", "Pt–S from 2.39 to 4.01 Å"], "largest_move_of_a_sheet_atom_A": 1.74, "cell_moment_muB": {"r²SCAN+rVV10": 1.0, "HSE06+rVV10": 1.0, "rev-vdW-DF2": 1.0, "RPBE": 1.0}, "highest_filled_and_lowest_empty_level_from_the_upper_vacuum_eV": {"r²SCAN+rVV10": [-5.92, -5.3], "HSE06+rVV10": [-6.33, -5.12]}}, "top_of_the_path": {"height_A": -0.01, "nearest_neighbours_A": {"S": [2.22, 2.27, 2.27, 2.65], "Pt": [2.34, 2.82, 2.91]}, "guest_hirshfeld_moment_muB": 1.02, "guest_bader_charge_e": 1.51, "sheet_bonds_opened": ["Pt–S from 2.39 to 3.49 Å", "Pt–S from 2.39 to 4.31 Å", "Pt–S from 2.39 to 3.73 Å", "Pt–S from 2.39 to 3.11 Å"], "sheet_bonds_made": ["Pt–Pt from 3.52 to 2.52 Å", "Pt–Pt from 3.52 to 2.73 Å"], "largest_move_of_a_sheet_atom_A": 1.53, "cell_moment_muB": {"r²SCAN+rVV10": 1.0, "HSE06+rVV10": 1.0, "rev-vdW-DF2": 1.0, "RPBE": 1.0}, "highest_filled_and_lowest_empty_level_from_the_upper_vacuum_eV": {"r²SCAN+rVV10": [-5.68, -5.25], "HSE06+rVV10": [-5.99, -5.1]}, "energy_of_bending_the_sheet_alone_eV": 5.97}, "path": {"about": "From above to below, in r²SCAN+rVV10, without the finer mesh. Energies count from the landing from above, and the images' include the smearing's entropy.", "steps": [{"minimum_eV": 0.0, "height_A": 0.62, "nearest_neighbours_A": {"S": [2.27, 2.27, 2.35, 2.5], "Pt": [2.43]}}, {"hop": "climbed", "top_eV": 1.81, "images_height_A": [0.62, 0.37, 0.27, 0.3, -0.01, -0.35, -0.31, -0.37, -0.62], "images_eV": [0.0, 0.7, 1.53, 1.42, 1.81, 1.24, 0.79, 0.29, 0.0], "images_cell_moment_muB": [1.0, 1.0, 1.0, 1.0, 1.0, 1.0, 1.0, 1.0, 1.0], "its_dips_relaxed": [{"minimum_eV": 1.42, "height_A": 0.3, "nearest_neighbours_A": {"S": [2.2, 2.23, 2.25], "Pt": [2.25, 2.82, 2.82]}}]}, {"minimum_eV": 0.0, "height_A": -0.62, "nearest_neighbours_A": {"S": [2.27, 2.27, 2.35, 2.5], "Pt": [2.43]}}]}, "structures": {"about": "Cartesian positions in Å, from r²SCAN+rVV10, of the guest and of 24 of the sheet's atoms about its way.", "cell": [[14.094, 0.0, 0.0], [-7.047, 12.206, 0.0], [0.0, 0.0, 16.0]], "empty": ["Pt -0.88 1.53 0.00", "S 0.88 0.51 1.25", "S -0.88 -0.51 -1.25", "S -0.88 3.56 1.25", "S -2.64 2.54 -1.25", "Pt 2.64 -4.58 0.00", "Pt 0.88 -1.53 0.00", "S 2.64 -2.54 1.25", "S 0.88 -3.56 -1.25", "Pt 2.64 1.53 0.00", "S 4.40 0.51 1.25", "S 2.64 -0.51 -1.25", "S 2.64 3.56 1.25", "S 0.88 2.54 -1.25", "Pt 4.40 -1.53 0.00", "S -4.40 -2.54 1.25", "Pt -4.40 1.53 0.00", "S -2.64 0.51 1.25", "S -4.40 -0.51 -1.25", "Pt -0.88 -4.58 0.00", "S 0.88 -5.59 1.25", "Pt -2.64 -1.53 0.00", "S -0.88 -2.54 1.25", "S -2.64 -3.56 -1.25"], "landing_from_above": ["V 0.88 -1.77 0.65", "Pt -0.90 1.48 -0.05", "S 0.88 0.51 1.24", "S -1.27 -0.41 -1.52", "S -0.87 3.49 1.24", "S -2.67 2.56 -1.24", "Pt 2.66 -4.56 0.10", "Pt 0.88 -1.10 -1.69", "S 2.82 -2.60 1.49", "S 0.88 -3.49 -1.17", "Pt 2.67 1.48 -0.05", "S 4.41 0.51 1.25", "S 3.03 -0.41 -1.52", "S 2.63 3.49 1.25", "S 0.88 2.50 -1.28", "Pt 4.45 -1.54 0.04", "S -4.41 -2.57 1.34", "Pt -4.42 1.53 0.02", "S -2.65 0.51 1.25", "S -4.43 -0.54 -1.20", "Pt -0.90 -4.56 0.10", "S 0.88 -5.59 1.33", "Pt -2.69 -1.54 0.04", "S -1.06 -2.60 1.49", "S -2.66 -3.58 -1.17"], "top_of_the_path": ["V 0.16 -1.03 0.09", "Pt -0.94 1.56 -0.04", "S 0.75 0.68 1.45", "S -1.13 -0.32 -1.57", "S -0.91 3.55 1.24", "S -2.66 2.55 -1.35", "Pt 2.62 -4.80 -0.15", "Pt 1.97 -2.46 0.52", "S 3.21 -2.02 2.27", "S 0.89 -3.60 -1.28", "Pt 2.60 1.56 0.14", "S 4.45 0.60 1.32", "S 2.53 -0.50 -1.00", "S 2.63 3.64 1.29", "S 0.88 2.56 -1.21", "Pt 4.48 -1.44 0.13", "S -4.40 -2.50 1.17", "Pt -4.45 1.53 -0.11", "S -2.72 0.53 1.17", "S -4.47 -0.48 -1.39", "Pt -0.91 -4.57 -0.05", "S 0.84 -5.66 1.15", "Pt -2.70 -1.49 -0.11", "S -1.05 -2.55 1.26", "S -2.68 -3.55 -1.32"]}, "run_times": ["relaxation with r²SCAN+rVV10 in our DFT code (3 atoms): 8 s on 8 vCPUs (AMD EPYC).", "starting structures, relaxed by the learned potential PET-MAD-S 1.6 (48 atoms): 29 s on 4 vCPUs (AMD EPYC).", "r²SCAN+rVV10 relaxations in our DFT code, with searches for lower electronic states, 11 runs (48 to 49 atoms): 41 to 1,497 s each on 16 vCPUs (AMD EPYC, Intel Xeon).", "a search for resting places and paths, by the learned potential PET-MAD-S 1.6 (49 atoms): 689 s on 8 vCPUs (AMD EPYC).", "r²SCAN+rVV10 climbing elastic band in our DFT code, with a search for lower electronic states at its top, 4 runs (49 atoms): 447 to 1,860 s each on 16 vCPUs (AMD EPYC, Intel Xeon).", "single points in our DFT code, with searches for lower electronic states, by r²SCAN+rVV10, rev-vdW-DF2, RPBE, 4 runs (1 to 49 atoms): 194 to 419 s each on 16 vCPUs (AMD EPYC, Intel Xeon).", "HSE06+rVV10 single point in our DFT code, started from r²SCAN+rVV10's, with searches for lower electronic states, 3 runs (48 to 49 atoms): 26 to 35 s each on one H100.", "single points in our DFT code, with searches for lower electronic states, by r²SCAN+rVV10 (48 atoms): 669 s on 16 vCPUs (Intel Xeon).", "HSE06+rVV10 single point in our DFT code, started from r²SCAN+rVV10's, with searches for lower electronic states (1 atoms): 17 s on one H200.", "r²SCAN+rVV10 relaxation of the solid metal in our DFT code (1 atoms): 28 s on 8 vCPUs (AMD EPYC)."]}